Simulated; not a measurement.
{"series": "Loss of Br from GaBrₙH₃₋ₙ as a radical, in the gas", "what_changes": "the number of Br ligands, n", "about": "These values are gathered from the members' own records, and the series may have further members that aren't given here. A pair of members is compared in the methods that have both. The methods disagree on it if two put it in opposite orders, each by more than any stated margin, and it's otherwise too close to tell if one is within that margin. Signs are counted likewise. A percentage is null where the mean size is within the margin. Agreement between methods doesn't show that they're right.", "quantities": [{"quantity": "the reaction's enthalpy at 298 K, in kJ/mol", "methods_and_checks": ["Single points, in Gaussian bases, on PBE0-D3(BJ) structures, with shared vibrational and spin–orbit terms. CCSD(T) is in a triple-zeta basis, with MP2's correction to quadruple zeta. A member may never have been made. The check that follows covers only the members that are marked as within it. On 36 measured main-group bond enthalpies (nearly all to H, halogens or alkyls, and none of them to Ga or In), ωB97M-V is off by a mean of 10 kJ/mol (3.1%), and passes the marks that were set beforehand."], "members": [{"member": "GaH2Br", "ωB97M-V": 377.5, "PBE0-D3(BJ)": 383.6, "r²SCAN-D4": 385.9, "ωB97M(2)": 389.2, "CCSD(T)": 389.2}, {"member": "GaHBr2", "ωB97M-V": 352.5, "PBE0-D3(BJ)": 357.9, "r²SCAN-D4": 358.9, "ωB97M(2)": 365.6, "CCSD(T)": 366.6}, {"member": "GaBr3", "ωB97M-V": 327.6, "PBE0-D3(BJ)": 332.9, "r²SCAN-D4": 334.1, "ωB97M(2)": 342.6, "CCSD(T)": 344.1}], "agreement": {"margin": 4.0, "all methods": {"on_each_member's_sign": {"agree": 3, "disagree": 0}, "on_each_pair's_order": {"agree": 3, "disagree": 0}}, "PBE0-D3(BJ) against ωB97M-V": {"on_each_member's_sign": {"agree": 3, "disagree": 0}, "on_each_pair's_order": {"agree": 3, "disagree": 0}, "mean_difference": 5.6, "mean_absolute_difference_as_percent_of_the_mean_size": 1.6, "mean_absolute_difference_in_changes_between_members_as_percent_of_their_mean_size": 1.6}, "r²SCAN-D4 against ωB97M-V": {"on_each_member's_sign": {"agree": 3, "disagree": 0}, "on_each_pair's_order": {"agree": 3, "disagree": 0}, "mean_difference": 7.1, "mean_absolute_difference_as_percent_of_the_mean_size": 2.0, "mean_absolute_difference_in_changes_between_members_as_percent_of_their_mean_size": 4.0}, "ωB97M(2) against ωB97M-V": {"on_each_member's_sign": {"agree": 3, "disagree": 0}, "on_each_pair's_order": {"agree": 3, "disagree": 0}, "mean_difference": 13.3, "mean_absolute_difference_as_percent_of_the_mean_size": 3.8, "mean_absolute_difference_in_changes_between_members_as_percent_of_their_mean_size": 6.6}, "CCSD(T) against ωB97M-V": {"on_each_member's_sign": {"agree": 3, "disagree": 0}, "on_each_pair's_order": {"agree": 3, "disagree": 0}, "mean_difference": 14.1, "mean_absolute_difference_as_percent_of_the_mean_size": 4.0, "mean_absolute_difference_in_changes_between_members_as_percent_of_their_mean_size": 9.6}}}, {"quantity": "the length of the bond that breaks, in Å", "methods_and_checks": ["Relaxed in PBE0-D3(BJ), in the DFT code. On 33 measured gas-phase bond lengths, PBE0-D3(BJ) is off by a mean of 0.009 Å (0.5%), and passes the marks that were set beforehand."], "members": [{"member": "GaH2Br", "PBE0-D3(BJ)": 2.284}, {"member": "GaHBr2", "PBE0-D3(BJ)": 2.264}, {"member": "GaBr3", "PBE0-D3(BJ)": 2.251}]}]}